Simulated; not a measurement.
{"formula": "BaCu2V2O8", "space_group": "P-1", "property": "effective masses", "method": {"name": "r²SCAN without spin–orbit coupling or phonons, as the bare bands' conductivity masses, averaged over each edge's carriers at 300 K", "program": "The DFT code and BoltzTraP2 26.3.1"}, "notes": ["A carrier's mass is the harmonic mean over directions.", "The distance to the next band is the least at one k-point, among the states within 0.1 eV of the edge.", "The moments are held in their order, which a real crystal may have lost at 300 K. Another order, even of nearly the same energy, can halve or double a heavy mass.", "Values are capped at 50 mₑ. A heavier mass is only rough, and the interpolation's noise can make it far too light.", "Coordinates of k are in the reciprocal axes of the conventional cell.", "The remaining notes are on the crystal's structure and ground state.", "r²SCAN can choose the wrong magnetic order, or give one to a crystal that really has none."], "caution": "Some of these results are doubtful; see the notes after them.", "structure": {"cell": {"a": 4.942, "b": 5.002, "c": 7.907, "alpha": 88.12, "beta": 73.25, "gamma": 64.84}, "sites": [["Ba", "1a", 0, 0, 0], ["Cu", "2i", 0.3359, 0.8238, 0.4855], ["V", "2i", 0.186, 0.4017, 0.272], ["O", "2i", 0.1498, 0.7519, 0.3197], ["O", "2i", 0.1777, 0.5979, 0.6551], ["O", "2i", 0.3026, 0.3364, 0.0525], ["O", "2i", 0.4648, 0.1083, 0.35]], "relaxed_in": "r²SCAN", "starting_structure": "a calculated one from the Open Quantum Materials Database"}, "values": {"electron_mass_mₑ": 7.0, "electron_masses_by_direction_mₑ": {"at 7° from the normal to the ac plane": 3.7, "along a": 7.2, "at 2° from the normal to the ab plane": "over 50"}, "electron_density_of_states_mass_mₑ": 12, "effective_density_of_conduction_states_at_300_K_per_cm3": 1e+21, "conduction_bottom_at": "near k = (0.2, −0.16, 0.15)", "distance_to_the_next_conduction_band_of_its_spin_eV": 1.68, "hole_mass_mₑ": 16, "hole_masses_by_direction_mₑ": {"at 6° from the normal to the ac plane": 9.3, "at 2° from a": 13, "normal to the ab plane": "over 50"}, "hole_density_of_states_mass_mₑ": 19, "effective_density_of_valence_states_at_300_K_per_cm3": 2.1e+21, "valence_top_at": "near k = (0.21, −0.19, 0.51)", "distance_to_the_next_valence_band_of_its_spin_eV": 0.22}, "ground_state": {"method": "r²SCAN", "program": "dft", "energy_above_hull_meV_per_atom": 17, "magnetic_order": "antiferromagnetic"}, "notes_on_the_results": {"notes": ["Electrons, whose edge lies at a point near k = (0.2, −0.16, 0.15): 3.69 mₑ at 7° from the normal to the ac plane, 7.18 along a and 59 at 2° from the normal to the ab plane, with a harmonic mean of 7.01. Their density-of-states mass, with all bands and valleys, is 11.8 mₑ. At the edge's own wavevector, the next band of its spin lies 1.89 eV higher. Among the states within 0.1 eV of the edge, that vertical distance falls to about 1.68 eV.", "The valence band comes within 0.02 eV of its top at a point near k = (0.2, −0.16, 0.15) too.", "Holes, whose edge lies at a point near k = (0.21, −0.19, 0.51): 9.30 mₑ at 6° from the normal to the ac plane, 12.8 at 2° from a and 210 normal to the ab plane, with a harmonic mean of 15.8. Their band comes within 0.02 eV of that edge at a point near k = (0.2, −0.16, 0.15), where the gap counts as direct. Their density-of-states mass, with all bands and valleys, is 19.3 mₑ. At the edge's own wavevector, the next band of its spin lies 0.53 eV lower. Among the states within 0.1 eV of the edge, that vertical distance falls to about 0.22 eV.", "HSE06 puts the valence top near k = (0.58, 0.33, 0.5), so the holes' masses may differ from these.", "The gap of these bands, 1.32 eV, is well under HSE06's, 3.64, but HSE06 can overstate the gaps of such compounds, so either may be the nearer.", "The remaining notes are on the crystal's structure and ground state.", "The crystal's relaxation began in space group R-3 with 13 atoms in the primitive cell, and didn't keep that symmetry.", "Another structure of this formula, a measured one (COD 2002467) in space group I-42d, lies 16 meV per atom below the crystal.", "Against the structure on which the magnetic orders were first compared, the lowest one's relaxation strains the crystal by up to 8.9% and shifts atoms by up to 0.26 Å.", "Without a U, the gap in r²SCAN of a compound with moments on an open d shell can be several times too narrow."], "on_the_method": {"known_error": "We have no test on magnets or on bands as narrow as its electrons' and holes', whose masses depend strongly on the functional, and whose real carriers often hop as small polarons."}}, "run_times": {"this_property": ["r²SCAN single point with band energies, 5 runs (13 atoms, 224 k-points, spin-polarised): from 31 s (bands at 2 k-points) to 62 s (bands at 306 k-points) on 16 vCPUs (AMD EPYC), summing to 4.2 min.", "BoltzTraP2, band interpolation and Boltzmann transport (13 atoms, 6 bands, 451 irreducible k-points): 4 s on 4 vCPUs (AMD EPYC).", "Together these used 68 vCPU-minutes."]}}